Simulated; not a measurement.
{"film": "CoSi", "face": "CoSi(100)", "precursor": "CoH(PF3)4", "co_reactants": ["Si2H6"], "about": "A calculated cycle of thermal atomic layer deposition (ALD), in growth on one face of the film itself, so it says nothing of nucleation on another material. Its values are calculated, and use a measurement only where they say so. The precursor and the process may never have been tried, and volatility wasn't calculated. * marks an adsorbed species, (g) a gas and (s) a solid. Formulas show which atoms are joined, and no multiple bonds.", "caveat": "In rev-vdW-DF2's tests of this slab with Cl, CO and an adatom, a finer k-mesh than the energies' moved an energy of adsorption by up to 0.008 eV (0.5%), a wider cell (where the site was the same) by 0.005 eV (0.3%), and more held layers by 0.01 eV (0.7%), where the percentages are of those energies' mean size. The clean slab has no moment in rev-vdW-DF2, but r²SCAN+rVV10 has a magnetic state that is 20 meV an atom lower, which isn't used.", "series": ["Thermal ALD on CoSi(100) with Si2H6, in which the metal's precursor changes", "Thermal ALD on CoSi(100) from CoH(PF3)4, in which the co-reactant changes", "Thermal ALD from CoH(PF3)4 and Si2H6, in which the film or its face changes"], "conditions": "CoH(PF3)4 at 10 Pa for 2 s, then Si2H6 at 100 Pa for 10 s, each followed by 5 s in vacuum.", "method": {"slab": "The slab was cut from the crystal at rev-vdW-DF2's lattice (a = 4.419 Å), and is 7.5 Å thick, with its lowest 50% of atoms held and Co and Si outermost. In rev-vdW-DF2 it had the lowest surface energy, by only 1 to 3%, of 29 endings of 6 low-index faces that aren't polar, each in its smallest cell, at chemical potentials midway between those of the film's equilibria with its two neighbouring solids.", "dft": "Plane-wave PAW DFT in our DFT code. Each adsorbed fragment and each step was calculated alone on a slab about 11 to 14 Å wide. Learned potentials proposed poses and paths, and rev-vdW-DF2 gave the structures and the adsorbates' harmonic vibrations. r²SCAN+rVV10, optB88-vdW and RPBE are single points on those. optB88-vdW is close kin to rev-vdW-DF2, so their agreement shows little. RPBE has no dispersion, and can leave a molecule unbound on those structures, which acts as a false barrier to its landing, so its kinetics means little for bulky precursors. r²SCAN+rVV10 would make this slab a magnet, so for states with a moment it ran without spin, and rev-vdW-DF2's change with spin was added. ", "network": "The steps were listed by rule: the loss of each ligand, the scissions of small fragments, chosen transfers of H and of ligands, and the ways to volatile products. A step outside that list may be faster. A metal complex or silane that any of our cycles doses is taken only in the pose in which it lands, even where a step makes it on the face. Some have a form that is lower by 0.2 to about 2 eV, so such a step can be far too slow.", "rates": "Harmonic transition-state theory, on the adsorbates' own modes less a saddle's lowest, with those under 50 cm⁻¹ raised to that, and ideal gases with their full entropy. There's no tunnelling, and equivalent paths count once. Diffusion and a molecule's landing in its adsorbed state are assumed to have no barrier. An atom joins or leaves a solid, with no barrier, as a bare adatom. On a flat face a lone one usually lies well above the solid, so the last ligand may leave more easily at a real step or island. A metal atom can also do so with one of the face's O, as at a kink, and in a further run with one halogen. Either can give etching, which may or may not be real. Where DFT's layers of a compound film's own elements, or of Al or Zn, gather into islands, atoms also pass straight between those and the solids, which can speed etching as well as growth, though a step's values are a lone adatom's. Other atoms first have to leave theirs.", "simulation": "Our own mean-field rate equations, with 15 sites a nm² and nothing fitted to measurements, ran from the clean face for up to 100 cycles. Residues can go on building up for thousands, so even a growth that isn't marked as still changing may later fall, or stop. By-products never return, one with a metal, Si or B but no C or H leaves no faster than its vapour pressure in that functional allows (where it isn't also a reactant, and the calculated solids and 100 Pa of O2 can make it up; RPBE's is often many powers of ten above the others', and can give false etching), and the face keeps its structure. In a cycle, residues stay on top and block the face, and a solid that their chemical potentials favour is only noted. The precursor was also run by itself, on the steps that all its cycles on this face share, and once more with its metal's carbides, nitrides, oxides and phosphides free to grow and one atomic layer of the film within reach. Any carbon of its own can also become graphite, with no barrier, in a third such run, and in no other. In those three its own O, and its N except on a nitride, are crowded as its other fragments are. No other solid has a surface of its own, so the model can miss the growth of an oxide that ends a real window. The cycles ended sooner only where they repeated exactly, or were very slow to integrate. Any others are marked as still changing if their deposit varied by over 5% plus 0.005 atoms a nm² in the last 30, unless they swing. A swing's mean can depend on the time steps. The metal and each calculated compound of the film's two elements can grow, with no barrier to nucleation or to mixing, though a bare metal atom reaches a compound only through its pure solid, and one atomic layer of the earlier film can react in each cycle, or in the whole of a reactant's run by itself. Many windows rest on that depth. Si or B that nothing takes up stays adsorbed, so its dose limits itself by assumption. Bare foreign adatoms that are under 1e-20 a site name no solid, unless the face also holds islands of them, or bare carbon chains.", "crowding": "A fragment's binding weakens as in DFT's layers of it, or of one with the same two or more atoms other than H, and steeply beyond the densest, which a small cell can make too sharp for a large ligand. Any other, and NH3, is raised by the layer's spreading pressure times its van der Waals footprint, and if it's volatile by at most its binding. Any attraction in DFT's layers is left out, unless single atoms gather into islands. A gas with a calculated vapour pressure counts as volatile above 1e-4 Pa, a sharp switch that can itself start or stop the growth. Only this cycle's own layers lend their curves, so another cycle on this face may crowd the same fragment differently. A molecule that may lie on top of the layer takes almost no room, so one that evaporates slowly can pile up past a layer. A metal complex's saddle is raised as its reactants are, and any other by the mean of its two sides. There are no hydrogen bonds between unlike species, so NH3 and H2O are hindered too much. In 5678 of our rev-vdW-DF2 calculations of a fragment or a saddle in a layer of another, made after this rule was chosen, the mean rise was 0.52 eV, and 0.80 eV by this rule, whose mean error was 0.50 eV (77% of the rises' mean size). 40% of those layers were of O, CO, Cl or F, and 75% on pure metals. A full layer can jam, since a step's products need their whole size in it, which can give a false lack of growth. Growth can be very sensitive to those sizes: making one residue 7% smaller cut one cycle's a hundredfold, and giving fragments that differ only in H their own sizes, in place of one, moved some onsets by over 200 K, in several functionals alike. The model also assumes that H crowds only H, that bare metal atoms crowd only each other, that a co-reactant's own O, N, halogen, Si, B, Al or Zn species crowd only each other (but for O beside a halide or oxide precursor), and that all the rest crowd each other. In DFT's layers those groups do crowd each other. The assumption stands in for a real layer's defects and for reactions on top of it, so the groups' amounts can add up to more than a real face holds. One further run has a single group."}, "checks_against_measurements": ["This model missed our pass mark against published processes (70% of each outcome right, and temperatures within 50 K, better than guessing their median and 75% in order). So did an earlier version, whose cases guided its changes. It ran at its own doses, on flat faces, and is fitted to no case, but wasn't built blind to any. Growth counted, self-limited or not, at any temperature that the paper tried, unless one foreign solid stayed favoured. The figures are rev-vdW-DF2's. Its new cases are too few for a pass. Of 6 processes that grew the metal, it grew it in 3, but all of those are just old cases with one more dose. In 6 that grew an oxide or a nitride, it grew no metal, but nothing else either. For 7 precursors, its temperatures of decomposition were a mean 219 K from the published ones (42% of the absolute temperature; +162 K with its sign), or 120 K (23%; +40 K) if their carbon can become graphite, against 85 K for guessing their median. Many of the published ones are only upper bounds, and one is disputed. On the old cases, which are no test of the changes, it grew the metal in 19 of the 24 that did (RPBE in 4, and rev-vdW-DF2 in 2 if every adsorbate crowds every other), and wrongly in 3 of the 11 that didn't. It was off by 78 K (16%; +58 K) in 18 lowest reported temperatures of growth, against 47 K for guessing, and by 267 K (50%; +255 K) in 8 of decomposition, or 126 K (24%; +37 K) with graphite, against 86 K. Temperatures outside 50 to 650 °C count as those ends, and without graphite 9 of the 15 precursors didn't decompose below 650 °C. Most of the processes that grew the metal burn the ligands of Ru, Rh or Ir, and none confirms the model's growth from a chloride, or of a silicide or an aluminide.", "Against the tabulated enthalpies of 26 whole reactions of 12 precursors (halides, carbonyls and RuO₄), for each molecule of precursor, the mean absolute error was 1.57 eV (47% of the mean size) in rev-vdW-DF2, 1.59 (47%) in r²SCAN+rVV10, 1.94 (57%) in optB88-vdW and 1.76 (52%) in RPBE. Every one was too far uphill in every method, so the methods' spread doesn't show this error. VASP repeated three of them in all but RPBE, and was a further 0.05 to 0.36 eV uphill (2% to 13% of the error). In rev-vdW-DF2, 93 differences between them of over 0.3 eV (5.1 on average) were 15% off, and 95% had the right sign. So rev-vdW-DF2 missed our pass mark (0.5 eV and 15%). For 3 that burn two precursors' ligands, the mean absolute error was 5.53 eV (8.9% of the mean size) in rev-vdW-DF2, 4.46 (7.1%) in r²SCAN+rVV10, 5.67 (9.1%) in optB88-vdW and 4.88 (7.8%) in RPBE. So rev-vdW-DF2 missed our pass mark (the same).", "Against 15 barriers of small molecules on Ru, Rh, Ir and NiAl, derived from measurements (three are those of functionals that match molecular beams, one of them RPBE), the mean absolute error was 0.41 eV (46% of the mean size) in rev-vdW-DF2, 0.50 (55%) in r²SCAN+rVV10, 0.35 (39%) in optB88-vdW and 0.16 (18%) in RPBE. On average rev-vdW-DF2 put the 7 from the gas 0.56 eV (77%) too low, the 5 splittings on the surface 0.29 eV (31%) too low and the 3 recombinations 0.28 eV (22%) too high. In rev-vdW-DF2, 29 differences between them of over 0.2 eV (0.87 on average) were 58% off, and 86% had the right sign. So rev-vdW-DF2 missed our pass mark (0.2 eV and 25%, with differences under 50% off and 85% right in sign). RPBE met it. Trends between faces are barely tested. No measured case had a halogen, a precursor or a large ligand, or was on Mo or a silicide.", "Against 9 binding energies of H, O and small molecules on Ru, Rh and Ir, derived from measurements, the mean absolute error was 0.33 eV (29% of the mean size) in rev-vdW-DF2, 0.49 (43%) in r²SCAN+rVV10, 0.33 (29%) in optB88-vdW and 0.29 (25%) in RPBE. In rev-vdW-DF2, all of them were too strong. RPBE's error is mostly that of NH₃ and two alkanes, which it binds too weakly or not at all. In rev-vdW-DF2, 7 differences between them of over 0.2 eV (0.61 on average) were 25% off, and 100% had the right sign. So rev-vdW-DF2 missed our pass mark (0.2 eV and 25%, with differences under 50% off and 85% right in sign). Trends between faces are barely tested. No measured case had a halogen, a precursor or a large ligand, or was on Mo or a compound."], "this_network": {"fragments": 39, "steps": {"with a saddle": 39, "with no saddle on their lowest proposed path": 6, "with an estimated top": 2, "dropped, since a fragment of theirs falls apart by itself": 1}, "layers": 9}, "how_steps_are_given": "Each functional's list is the reaction energy and the barrier (electronic, in eV), and log10 of the rate constant per second at 200, 300 and 400 °C. All are for the bare face, and count from reactants that lie apart, so crowding changes them. A rate is the constant times each reactant's coverage, and a landing's is for one site at its dose's pressure. The bonds and the prefactor are rev-vdW-DF2's, and the prefactor goes with the electronic barrier at 300 °C. The lists of fastest steps rank only scissions, chosen transfers and desorption, and not additions or most other reverse steps, which may be faster.", "cycle": {"simulation": "rev-vdW-DF2's at 400 °C", "outcome": "no growth of CoSi, with solid SiP favoured", "route": "A closed route for one unit of film, which doesn't run at any useful rate. It's pieced together from the commonest steps in any of that simulation's cycles, with a preference for taking up a co-reactant and for ordinary by-products.", "net": {"reaction": "CoH(PF3)4(g) + 1/2 Si2H6(g) → CoSi(s) + 4 PF3(g) + 2 H2(g)", "electronic energy, and free energy at 200, 300 and 400 °C with each gas at 1 bar, in eV": {"rev-vdW-DF2": [0.64, -2.75, -3.39, -4.02], "r²SCAN+rVV10": [1.59, -1.81, -2.45, -3.07], "optB88-vdW": [0.82, -2.57, -3.21, -3.83], "RPBE": [0.27, -3.13, -3.76, -4.39]}, "agreement": "The functionals agree on the sign at 300 °C, where they differ by up to 1.31 eV, or 41% of its mean size.", "by_other_methods": {"about": "Enthalpy at 298 K, partly from measurement. The gases and the solid's free atoms are in each method, in Gaussians, with rev-vdW-DF2's vibrations. The atoms condense by their elements' measured enthalpies of sublimation (CRC Handbook, 2000), and a compound forms from its elements in rev-vdW-DF2. It has no spin–orbit coupling, whose lowering of a heavy atom would put deposition further downhill. No rate or simulation uses it. Against the tabulated enthalpies of 12 reductions of gaseous halides and oxides by H₂, the mean absolute error was 0.46 eV (20% of the mean size) in ωB97M-V, 0.55 (23%) in ωB97M(2) and 0.35 (15%) in CCSD(T). So ωB97M-V missed our pass mark (0.5 eV and 15%). On the 26 reactions by which the slabs' methods were checked, the mean absolute error was 0.72 eV (21% of the mean size) in ωB97M-V, 0.85 (25%) in ωB97M(2) and 0.32 (9.4%) in CCSD(T). On the 3 that burn ligands, the mean absolute error was 1.68 eV (2.7% of the mean size) in ωB97M-V, 1.68 (2.7%) in ωB97M(2) and 0.32 (2.1%) in CCSD(T) (on the 1 that gave a value). No scored case had Rh or Ir. The double hybrid ωB97M(2) can break down on Ni and Co complexes: it gives 4.0 eV for Ni(CO)4 → Ni + 4 CO, over twice CCSD(T)'s 1.9. No scored case had Co.", "enthalpy_at_25_°C_eV": {"ωB97M-V": -0.65, "ωB97M(2)": 2.58}}}, "doses": [{"dose": "CoH(PF3)4", "sum": "CoH(PF3)4(g) + Si* → CoSi(s) + 4 PF3(g) + 1/2 H2(g)", "steps": [{"step": "CoH(PF3)4(g) → CoH(PF3)4*", "rev-vdW-DF2": [-0.72, 0.0, 3.6, 3.6, 3.5], "r²SCAN+rVV10": [-0.84, 0.0, 3.6, 3.6, 3.5], "optB88-vdW": [-0.95, 0.0, 3.6, 3.6, 3.5], "RPBE": [0.58, 0.58, -7.4, -6.2, -5.3]}, {"step": "CoH(PF3)4* → Co(PF3)4* + H*", "note": "Its lowest proposed path had no saddle. Any further barrier is the height of a pose on that path over the lowest one.", "rev-vdW-DF2": [-0.1, 0.28, 10.2, 10.8, 11.2], "r²SCAN+rVV10": [-0.19, 0.32, 9.7, 10.4, 10.9], "optB88-vdW": [-0.12, 0.26, 10.4, 11.0, 11.4], "RPBE": [0.02, 0.27, 10.2, 10.8, 11.3], "log10_prefactor": 13.2}, {"step": "Co(PF3)4* → Co(PF3)3* + PF3*", "note": "Its top isn't a converged saddle, but is held where a learned potential's was.", "rev-vdW-DF2": [-2.46, 0.22, 8.8, 9.2, 9.5], "r²SCAN+rVV10": [-2.76, 0.1, 10.0, 10.2, 10.4], "optB88-vdW": [-2.27, 0.28, 8.1, 8.7, 9.0], "RPBE": [-1.92, 0.64, 4.3, 5.5, 6.3], "log10_prefactor": 11.1}, {"step": "Co(PF3)3* → Co(PF3)2* + PF3*", "note": "Its lowest proposed path had no saddle. Any further barrier is the height of a pose on that path over the lowest one.", "rev-vdW-DF2": [-1.13, 0.13, 11.2, 11.5, 11.6], "r²SCAN+rVV10": [-1.2, 0.28, 9.7, 10.2, 10.6], "optB88-vdW": [-1.08, 11.2, 11.4, 11.6], "RPBE": [-1.4, 0.0, 12.6, 12.6, 12.6], "log10_prefactor": 12.6}, {"step": "Co(PF3)2* → Co(PF3)* + PF3*", "note": "Its lowest proposed path had no saddle. Any further barrier is the height of a pose on that path over the lowest one.", "rev-vdW-DF2": [-0.04, 0.02, 12.1, 12.1, 12.1], "r²SCAN+rVV10": [0.04, 0.15, 10.6, 10.9, 11.1], "optB88-vdW": [-0.04, 0.0, 12.4, 12.4, 12.4], "RPBE": [-0.11, 0.0, 12.7, 12.6, 12.6], "log10_prefactor": 12.3}, {"step": "Co(PF3)* → Co* + PF3*", "rev-vdW-DF2": [0.03, 0.45, 8.0, 8.8, 9.4], "r²SCAN+rVV10": [0.13, 5.8, 7.0, 7.9], "optB88-vdW": [0.01, 0.42, 8.4, 9.1, 9.7], "RPBE": [-0.07, 0.28, 9.8, 10.3, 10.7], "bonds_at_the_saddle": "Co–P 3.86 Å", "log10_prefactor": 12.8}, {"step": "PF3* → PF3(g)", "times": "4", "rev-vdW-DF2": [1.85, 1.85, -2.2, 1.0, 3.3], "r²SCAN+rVV10": [2.22, 2.22, -6.1, -2.2, 0.5], "optB88-vdW": [1.84, 1.84, -2.1, 1.1, 3.3], "RPBE": [1.29, 1.29, 3.8, 6.0, 7.5], "log10_prefactor": 17.3}, {"step": "2 H* → H2*", "times": "1/2", "rev-vdW-DF2": [-0.21, 0.22, 11.6, 12.0, 12.3], "r²SCAN+rVV10": [-0.26, 0.16, 12.2, 12.5, 12.7], "optB88-vdW": [-0.2, 0.26, 11.1, 11.6, 11.9], "RPBE": [-0.21, 0.26, 11.1, 11.6, 11.9], "bonds_at_the_saddle": "H–H 1.97 Å", "log10_prefactor": 13.9}, {"step": "H2* → H2(g)", "times": "1/2", "rev-vdW-DF2": [8.5, 9.6, 10.3], "r²SCAN+rVV10": [0.83, 0.83, 6.6, 8.0, 9.0], "optB88-vdW": [0.59, 0.59, 9.2, 10.2, 10.8], "RPBE": [0.44, 0.44, 10.8, 11.5, 11.9], "log10_prefactor": 15.3}, {"step": "Co* → Co(s)", "note": "r²SCAN+rVV10's energy is left out, since the adatom's borrowed change with spin wouldn't cancel against the solid's own. That functional's simulation still uses it.", "reaction_energy_eV": {"rev-vdW-DF2": -1.12, "optB88-vdW": -1.08, "RPBE": -0.96}}, {"step": "Co(s) + Si* → CoSi(s)", "reaction_energy_eV": {"rev-vdW-DF2": -1.09, "r²SCAN+rVV10": -0.94, "optB88-vdW": -1.0, "RPBE": -1.05}}]}, {"dose": "Si2H6", "sum": "1/2 Si2H6(g) → 3/2 H2(g) + Si*", "steps": [{"step": "Si2H6(g) → Si2H6*", "times": "1/2", "rev-vdW-DF2": [-2.26, 0.0, 5.0, 5.0, 4.9], "r²SCAN+rVV10": [-2.67, 0.0, 5.0, 5.0, 4.9], "optB88-vdW": [-2.06, 0.0, 5.0, 5.0, 4.9], "RPBE": [-1.33, 0.0, 5.0, 5.0, 4.9]}, {"step": "Si2H6* → SiH3SiH2* + H*, with no saddle by assumption", "times": "1/2", "note": "Many starts of Si2H6* fell apart as they relaxed on the learned potential PET-MAD, so the simulation lets it split and rejoin with no saddle, beside any path that has one. DFT didn't test that.", "reaction_energy_eV": {"rev-vdW-DF2": -0.5, "r²SCAN+rVV10": -0.54, "optB88-vdW": -0.39, "RPBE": -0.41}}, {"step": "SiH3SiH2* → SiH2* + SiH3*", "times": "1/2", "rev-vdW-DF2": [0.28, 0.36, 8.9, 9.6, 10.1], "r²SCAN+rVV10": [0.17, 0.31, 9.4, 10.0, 10.4], "optB88-vdW": [0.35, 0.35, 9.0, 9.6, 10.1], "RPBE": [0.38, 0.39, 8.6, 9.3, 9.8], "bonds_at_the_saddle": "Si–Si 3.16 Å", "log10_prefactor": 12.7}, {"step": "SiH3* → SiH2* + H*", "times": "1/2", "rev-vdW-DF2": [0.04, 0.2, 11.6, 11.9, 12.1], "r²SCAN+rVV10": [-0.02, 0.16, 12.1, 12.3, 12.5], "optB88-vdW": [0.09, 0.25, 11.1, 11.5, 11.8], "RPBE": [0.06, 0.18, 11.8, 12.1, 12.3], "bonds_at_the_saddle": "Si–H 2.28 Å", "log10_prefactor": 13.7}, {"step": "SiH2* → SiH* + H*", "rev-vdW-DF2": [0.24, 0.24, 11.4, 11.8, 12.0], "r²SCAN+rVV10": [0.4, 0.4, 9.8, 10.5, 11.0], "optB88-vdW": [0.25, 0.25, 11.4, 11.8, 12.0], "RPBE": [0.24, 0.24, 11.3, 11.7, 11.9], "bonds_at_the_saddle": "Si–H 2.51 Å", "log10_prefactor": 13.9}, {"step": "SiH* → Si* + H*", "rev-vdW-DF2": [-0.04, 0.01, 12.9, 12.9, 13.0], "r²SCAN+rVV10": [-0.05, 0.0, 13.0, 13.1, 13.1], "optB88-vdW": [-0.04, 0.03, 12.7, 12.8, 12.8], "RPBE": [-0.05, 0.02, 12.9, 12.9, 13.0], "bonds_at_the_saddle": "Si–H 2.17 Å", "log10_prefactor": 13.1}, {"step": "2 H* → H2*", "times": "3/2", "values": "as above"}, {"step": "H2* → H2(g)", "times": "3/2", "values": "as above"}]}]}, "competing_reactions": {"fastest_steps_of_each_reactant_and_ligand": {"CoH(PF3)4*": [{"step": "CoH(PF3)4* → CoH(PF3)4(g)", "rev-vdW-DF2": [0.72, 0.72, 10.2, 11.4, 12.3], "r²SCAN+rVV10": [0.84, 0.84, 8.9, 10.4, 11.4], "optB88-vdW": [0.95, 0.95, 7.7, 9.4, 10.5], "RPBE": [-0.58, 0.0, 13.0, 13.1, 13.1], "log10_prefactor": 17.7}, {"step": "CoH(PF3)4* → Co(PF3)4* + H*", "values": "as above"}, {"step": "CoH(PF3)4* + H* → Co(PF3)4* + H2*", "rev-vdW-DF2": [-0.31, 0.33, 9.9, 10.6, 11.0], "r²SCAN+rVV10": [-0.45, 0.44, 8.8, 9.6, 10.3], "optB88-vdW": [-0.32, 0.33, 10.0, 10.6, 11.1], "RPBE": [-0.18, 0.11, 12.3, 12.5, 12.7], "bonds_at_the_saddle": "Co–H 2.03 Å, H–H 0.94 Å", "log10_prefactor": 13.5}], "Si2H6*": [{"step": "Si2H6* → SiH3SiH2* + H*, with no saddle by assumption", "values": "as above"}, {"step": "Si2H6* → SiH3SiH2* + H*", "rev-vdW-DF2": [-0.5, 0.2, 11.2, 11.6, 11.8], "r²SCAN+rVV10": [-0.54, 0.21, 11.2, 11.5, 11.8], "optB88-vdW": [-0.39, 0.23, 11.0, 11.3, 11.6], "RPBE": [-0.41, 0.24, 10.9, 11.3, 11.5], "bonds_at_the_saddle": "Si–H 2.62 Å", "log10_prefactor": 13.4}, {"step": "Si2H6* → 2 SiH3*", "rev-vdW-DF2": [-0.26, 0.52, 6.7, 7.7, 8.4], "r²SCAN+rVV10": [-0.35, 0.61, 5.8, 6.9, 7.7], "optB88-vdW": [-0.13, 0.49, 7.0, 7.9, 8.5], "RPBE": [-0.09, 0.61, 5.7, 6.9, 7.6], "bonds_at_the_saddle": "Si–Si 3.40 Å", "log10_prefactor": 12.2}, {"step": "Si2H6* → Si2H6(g)", "rev-vdW-DF2": [2.26, 2.26, -6.6, -2.5, 0.3], "r²SCAN+rVV10": [2.67, 2.67, -11.0, -6.1, -2.7], "optB88-vdW": [2.06, 2.06, -4.4, -0.7, 1.9], "RPBE": [1.33, 1.33, 3.3, 5.6, 7.3], "log10_prefactor": 17.4}], "PF3*": [{"step": "PF3* → PF2* + F*", "rev-vdW-DF2": [0.28, 0.8, 4.3, 5.8, 6.8], "r²SCAN+rVV10": [0.3, 0.9, 3.3, 4.9, 6.1], "optB88-vdW": [0.25, 0.81, 4.2, 5.7, 6.7], "RPBE": [0.31, 0.91, 3.2, 4.8, 6.0], "bonds_at_the_saddle": "F–P 2.08 Å", "log10_prefactor": 12.8}, {"step": "PF3* → PF3(g)", "values": "as above"}]}, "the_precursor_alone": {"about": "One dose and purge of the precursor on the clean face at 400 °C, in rev-vdW-DF2's simulation.", "gases_given_off_less_taken_up_per_nm2": {"SiF4(g)": 3.2, "CoH(PF3)4(g)": -1.4, "SiHF3(g)": 0.94, "H2(g)": 0.21, "PF3(g)": 0.16, "SiF2(g)": 0.025}, "left_on_each_nm2": {"P*": 5.3, "Co*": 0.12, "SiF3*": 0.074}, "one_of_its_routes": "13/2 CoSi(s) + CoH(PF3)4(g) → 13/4 Co2Si(s) + Co(s) + 9/4 SiF4(g) + SiHF3(g) + 4 P*", "steps": [{"step": "CoH(PF3)4(g) → CoH(PF3)4*", "values": "as above"}, {"step": "CoH(PF3)4* → Co(PF3)4* + H*", "values": "as above"}, {"step": "Co(PF3)4* → Co(PF3)3* + PF3*", "values": "as above"}, {"step": "Co(PF3)3* → Co(PF3)2* + PF3*", "values": "as above"}, {"step": "Co(PF3)2* → Co(PF3)* + PF3*", "values": "as above"}, {"step": "Co(PF3)* → Co* + PF3*", "values": "as above"}, {"step": "PF3* → PF2* + F*", "times": "4", "values": "as above"}, {"step": "PF2* → PF* + F*", "times": "4", "rev-vdW-DF2": [-0.38, 0.36, 9.6, 10.2, 10.7], "r²SCAN+rVV10": [-0.29, 0.58, 7.2, 8.3, 9.0], "optB88-vdW": [-0.45, 0.33, 10.0, 10.6, 11.0], "RPBE": [-0.38, 0.39, 9.3, 10.0, 10.5], "bonds_at_the_saddle": "F–P 1.79 Å", "log10_prefactor": 13.4}, {"step": "PF* → F* + P*", "times": "4", "rev-vdW-DF2": [-1.05, 0.22, 10.3, 10.7, 10.9], "r²SCAN+rVV10": [-1.24, 0.23, 10.2, 10.6, 10.9], "optB88-vdW": [-1.0, 0.31, 9.3, 9.9, 10.3], "RPBE": [-0.99, 0.31, 9.3, 9.9, 10.3], "bonds_at_the_saddle": "F–P 1.81 Å", "log10_prefactor": 12.6}, {"step": "Co* → Co(s)", "values": "as above"}, {"step": "2 CoSi(s) → Co2Si(s) + Si*", "times": "13/4", "reaction_energy_eV": {"rev-vdW-DF2": 0.94, "r²SCAN+rVV10": 0.9, "optB88-vdW": 0.84, "RPBE": 0.96}}, {"step": "Si* + F* → SiF*", "times": "13/4", "rev-vdW-DF2": [-0.09, 0.63, 6.1, 7.2, 8.0], "r²SCAN+rVV10": [-0.15, 0.86, 3.6, 5.2, 6.3], "optB88-vdW": [-0.06, 0.61, 6.3, 7.4, 8.2], "RPBE": [-0.08, 0.68, 5.5, 6.8, 7.7], "bonds_at_the_saddle": "F–Si 1.86 Å", "log10_prefactor": 12.8}, {"step": "SiF* + F* → SiF2*", "times": "13/4", "rev-vdW-DF2": [-0.56, 0.15, 10.8, 11.0, 11.2], "r²SCAN+rVV10": [-0.45, 0.19, 10.3, 10.7, 10.9], "optB88-vdW": [-0.65, 0.16, 10.7, 11.0, 11.2], "RPBE": [-0.63, 0.24, 9.8, 10.3, 10.6], "bonds_at_the_saddle": "Si–F 2.15 Å", "log10_prefactor": 12.4}, {"step": "SiF2* + F* → SiF3*", "times": "13/4", "rev-vdW-DF2": [-0.52, 10.5, 10.8, 11.0], "r²SCAN+rVV10": [-0.57, 0.13, 10.6, 10.9, 11.0], "optB88-vdW": [-0.56, 10.5, 10.8, 11.0], "RPBE": [-0.53, 0.27, 9.1, 9.6, 9.9], "bonds_at_the_saddle": "F–Si 2.22 Å", "log10_prefactor": 12.0}, {"step": "SiF3* + H* → SiHF3*", "rev-vdW-DF2": [0.02, 0.21, 11.1, 11.5, 11.7], "r²SCAN+rVV10": [-0.07, 0.16, 11.6, 11.9, 12.1], "optB88-vdW": [0.06, 0.27, 10.4, 10.9, 11.3], "RPBE": [0.04, 0.22, 10.9, 11.3, 11.6], "bonds_at_the_saddle": "Si–H 2.23 Å", "log10_prefactor": 13.3}, {"step": "SiHF3* → SiHF3(g)", "rev-vdW-DF2": [1.18, 1.18, 4.1, 6.2, 7.6], "r²SCAN+rVV10": [1.43, 1.43, 1.4, 3.9, 5.7], "optB88-vdW": [1.15, 1.15, 4.4, 6.4, 7.8], "RPBE": [0.6, 0.6, 10.2, 11.2, 11.9], "log10_prefactor": 16.5}, {"step": "SiF3* + F* → SiF4*", "times": "9/4", "note": "Its top is the highest of several saddles.", "rev-vdW-DF2": [0.64, -3.5, -0.7, 1.2], "r²SCAN+rVV10": [0.64, 1.57, -4.3, -1.4, 0.6], "optB88-vdW": [0.64, 1.51, -3.6, -0.8, 1.1], "RPBE": [0.45, 1.61, -4.8, -1.8, 0.3], "bonds_at_the_saddle": "F–Si 2.25 Å", "log10_prefactor": 12.4}, {"step": "SiF4* → SiF4(g)", "times": "9/4", "rev-vdW-DF2": [0.23, 0.23, 12.8, 13.1, 13.1], "r²SCAN+rVV10": [0.33, 0.33, 11.9, 12.2, 12.5], "optB88-vdW": [0.31, 0.31, 12.0, 12.4, 12.6], "RPBE": [-0.11, 0.0, 13.0, 13.1, 13.1], "log10_prefactor": 15.1}]}, "by_thermodynamics": {"about": "Each reactant's most favourable overall reaction by itself or with the film, whatever its rate, among the calculated solids and this network's gases, by rev-vdW-DF2's free energy at 300 °C.", "CoH(PF3)4": {"reaction": "3 CoSi(s) + CoH(PF3)4(g) → 4 CoP(s) + 3 SiF4(g) + 1/2 H2(g)", "electronic energy, and free energy at 200, 300 and 400 °C with each gas at 1 bar, in eV": {"rev-vdW-DF2": [-9.28, -10.98, -11.29, -11.61], "r²SCAN+rVV10": [-9.38, -11.08, -11.4, -11.71], "optB88-vdW": [-9.64, -11.34, -11.66, -11.97], "RPBE": [-8.66, -10.36, -10.67, -10.99]}, "agreement": "The functionals agree on the sign at 300 °C, where they differ by up to 0.99 eV, or 9% of its mean size."}, "Si2H6": {"reaction": "2 CoSi(s) + Si2H6(g) → 2 CoSi2(s) + 3 H2(g)", "electronic energy, and free energy at 200, 300 and 400 °C with each gas at 1 bar, in eV": {"rev-vdW-DF2": [-0.91, -1.91, -2.09, -2.28], "r²SCAN+rVV10": [-0.98, -1.97, -2.16, -2.35], "optB88-vdW": [-0.77, -1.77, -1.95, -2.14], "RPBE": [-0.42, -1.42, -1.6, -1.79]}, "agreement": "The functionals agree on the sign at 300 °C, where they differ by up to 0.56 eV, or 29% of its mean size."}}, "decomposition_in_the_gas": {"method": "Single points in Gaussian bases in our DFT code, on PBE0-D3(BJ) structures, for the single steps that a search with the learned potential OrbMol-v2 found likeliest. Saddles have transition-state theory's rates, and bonds that break without one a ceiling, from rejoining at every collision. The rates are for 10 Pa of the vapour in 100 Pa of N2, and are forward ones alone, so less is lost where the products rejoin. Surfaces, chains and routes of several steps aren't counted, and can be far faster. Against 5 measured rates of silanes' and aluminium alkyls' eliminations at high pressure, the rates were off by a mean factor of 18.1 in ωB97M-V, 19.8 in PBE0-D3(BJ) and 86.0 in r²SCAN-D4. As free-energy barriers, in ωB97M-V, 8 differences between them of over 0.2 eV (0.68 on average) were 29% off, and 100% had the right sign. So ωB97M-V missed our pass mark (tenfold, with differences under 50% off and 85% right in sign). No transition metal's rate was checked, nor the slowing at low pressure. These rates aren't in the simulation.", "CoH(PF3)4": {"fastest_at_400_°C": "CoH(PF3)4 → CoH(PF3)3 + PF3", "log10 of a ceiling on the calculated channels' forward rate per second at 200, 300 and 400 °C": {"ωB97M-V": [-0.3, 3.3, 5.7], "PBE0-D3(BJ)": [-1.5, 2.3, 5.0], "r²SCAN-D4": [-3.6, 0.6, 3.5], "ωB97M(2)": [-6.0, -1.4, 1.8], "CCSD(T)": [-2.4, 1.6, 4.3]}}, "Si2H6": {"fastest_at_400_°C": "Si2H6 → SiH4 + SiH2", "doubts": ["Some of these results are doubtful; see the notes after them."], "log10 of the calculated channels' forward rate per second at 200, 300 and 400 °C": {"ωB97M-V": [-7.6, -3.8, -1.2], "PBE0-D3(BJ)": [-9.8, -5.4, -2.5], "r²SCAN-D4": [-9.9, -5.5, -2.6], "ωB97M(2)": [-8.0, -4.1, -1.5], "CCSD(T)": [-8.0, -4.1, -1.5]}, "notes_on_the_results": {"doubts": ["This molecule is one of the check's. At 327 °C and high pressure, ωB97M-V's rate for single molecules is 25 times too fast."]}}}}, "simulated_growth": {"about": "Simulated every 25 °C. Growth is the metal's atoms a nm² in the last cycle, and counts from 0.15. It's unlimited, as in chemical vapour deposition, if it's over 30 or if a dose of the precursor by itself still deposits over a quarter as much after 200 to 1,900 s of it, on the shared steps, which lack any traps or routes that this cycle's add. That deposit may then still be changing, by tenfold or more. What one reactant deposits otherwise is named at about that share, and etching is a net loss of the metal. Such rates assume an endless supply of gas. Self-limited growth needn't be saturated, since the cycle may clear the residues that stop a reactant by itself. A window is where growth is self-limited, the metal's share of the deposit is within 9 at.% of the film's, the precursor doesn't go on depositing with its residues, and no foreign solid is named. One is named only if it's favoured at the end of every dose (in unlimited growth, of the precursor's), among the elements and the incomplete set of compounds, nearly all binary, that were calculated. The face also has to hold over one atom a nm² of each of its foreign elements, even if only in whole ligands, so a solid may be favoured within a window too. Of several, the one that gains most for each of its atoms is named, though another may be more stable. All four functionals put every checked deposition from a halide, a carbonyl or RuO4 too far uphill, by about half of its enthalpy's mean size, so a lack of growth, or etching, may be false even where they agree.", "doubt": "Any metal from the precursor by itself grows at this compound face's rates, though it would soon cover the face, so such growth may be false.", "rev-vdW-DF2": {"°C": [100, 150, 200, 250, 300, 350, 400], "Co in a cycle": [0, 0, 0, 0, 0, 0, 0], "Si in a cycle": [0, 0, 0, 0, 0, 0.0051, 0.008], "Co from the precursor alone": [0, 0, 0.0088, 0.016, 0, 0, 0], "still_changing_in_the_last_cycle": "500 to 650 °C", "at_400_°C_where_the_cycles_give_no_growth": {"left_on_each_nm2": {"Si*": 15, "P*": 6.2}, "most_limiting_step": "None was found within a few cycles, but making PF3* → PF3(g) ten times faster both ways helps later. Over the last 20 of 200 more cycles the mean growth is 0.0034 with that haste, and 0.0019 without. No other step was followed so long."}}, "r²SCAN+rVV10": {"°C": [100, 150, 200, 250, 300, 350, 400], "Co in a cycle": [0, 0, 0, 0, 0, 0, 0], "Si in a cycle": [0, 0, 0, 0, 0, 0, 0], "Co from the precursor alone": [0, 0, 0, 0, 0, 0, 0], "at_400_°C_where_the_cycles_give_no_growth": {"left_on_each_nm2": {"Si*": 15, "P*": 5.5}, "most_limiting_step": "The face is still slowly filling with P, of which the doses remove less than they bring."}}, "optB88-vdW": {"°C": [100, 150, 200, 250, 300, 350, 400], "Co in a cycle": [0, 0, 0, 0.006, 0.0098, 0.015, 0.022], "Si in a cycle": [0, 0, 0.0069, 0.012, 0.02, 0.03, 0.044], "Co from the precursor alone": [0.0092, 0.027, 0.037, 0.02, 0.01, 0.015, 0.022], "the same if its residues can form solids": [0.007, 0.011, 0.021, 0, 0, 0.018, 0.051], "still_changing_in_the_last_cycle": "275 to 650 °C", "at_400_°C_where_the_cycles_give_no_growth": {"left_on_each_nm2": {"Si*": 15, "P*": 7.1}, "most_limiting_step": "CoH(PF3)4* → Co(PF3)4* + H*, in the dose and purge of CoH(PF3)4. Its barrier on the bare face is 0.26 eV. Made ten times faster both ways, it raises the growth a few cycles later from 0.021 to 0.14, the most of 20 tried that pile up no residue. Over the last 20 of 200 more cycles the mean growth is 0.027 with that haste, and 0.01 without."}}, "RPBE": {"°C": [100, 150, 200, 250, 300, 350, 400], "Co in a cycle": [0, 0, 0, 0, 0, 0, 0], "Si in a cycle": [0, 0, 0, 0, 0, 0, 0], "Co from the precursor alone": [0, 0, 0, 0, 0, 0, 0], "at_400_°C_where_the_cycles_give_no_growth": {"left_on_each_nm2": {"Si*": 15}, "most_limiting_step": "CoH(PF3)4* → Co(PF3)4* + H*, in the dose and purge of CoH(PF3)4. Its barrier on the bare face is 0.27 eV. Made ten times faster both ways, it raises the growth a few cycles later from 1.8e-06 to 1.6e-05, the most of 20 tried that pile up no residue. Over the last 20 of 200 more cycles the mean growth is 1.6e-05 with that haste, and 1.8e-06 without."}}, "rev-vdW-DF2, if every adsorbate crowds every other": {"50 to 100 °C": "no growth of CoSi", "125 to 575 °C": "no growth of CoSi, with solid SiP favoured", "600 to 650 °C": "no growth of CoSi, with solid SiP favoured; the precursor by itself deposits more if its residues can form Co2P"}}, "one_simulated_cycle": {"about": "Cycle 100 of rev-vdW-DF2's simulation at 400 °C, on each nm². Only the largest amounts are given.", "doses": [{"dose": "CoH(PF3)4", "gases_given_off_less_taken_up": {"PF3(g)": 0.014}, "left_after_its_purge": {"Si*": 15, "P*": 6.2}, "change_in_solids": {}}, {"dose": "Si2H6", "gases_given_off_less_taken_up": {"H2(g)": 0.017, "Si2H6(g)": -0.0056}, "left_after_its_purge": {"Si*": 15, "P*": 6.2}, "change_in_solids": {}}]}, "simulated_window_up_to_400_°C": {"rev-vdW-DF2": "none", "r²SCAN+rVV10": "none", "optB88-vdW": "none", "RPBE": "none", "agreement": "No functional has one.", "rev-vdW-DF2, if every adsorbate crowds every other": "none"}}